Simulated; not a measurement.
{"formula": "Ca3Y2NpN6", "space_group": "C2/m", "property": "band gap", "method": {"name": "HSE06, without phonons or spin–orbit coupling", "program": "dft", "known_error": "We have no test on such magnets, and in our tests on four magnetic dioxides of actinides HSE06 missed the measured gap by 0.3 eV on average."}, "notes": ["Whether the gap is direct is judged in the zone of the magnetic cell, which is twice as large as the crystal's primitive cell and folds its bands.", "Spin–orbit coupling, which is left out, splits a partly filled f shell, and may change this gap markedly.", "The remaining notes are on the crystal's structure and ground state.", "A partly filled 5f shell has several states in r²SCAN, and a calculation can end in one that is up to 0.1 eV per atom above the lowest, with another gap and another ranking of the magnetic orders.", "The ground state's moments on neptunium are the spins alone, without the orbital moments that spin–orbit coupling brings. The real moments on neptunium, and their order, may be quite different, or they may vanish.", "r²SCAN puts the filled 5f levels of neptunium too high and the empty ones too low, so the real gap may be much wider than r²SCAN's.", "r²SCAN can choose the wrong magnetic order, or give one to a crystal that really has none."], "values": {"band_gap_eV": 2.8, "gap_type": "direct", "least_direct_gap_eV": 2.8, "band_gap_with_spin_orbit_eV": null}, "structure": {"cell": {"a": 5.981, "b": 10.366, "c": 6.013, "beta": 109.44}, "sites": [["Ca", "2a", 0, 0, 0], ["Ca", "4g", 0, 0.3341, 0], ["Y", "4h", 0, 0.1669, 0.5], ["Np", "2d", 0, 0.5, 0.5], ["N", "4i", 0.2665, 0, 0.7145], ["N", "8j", 0.2277, 0.3458, 0.721]], "relaxed_in": "r²SCAN", "starting_structure": "a calculated one from the Alexandria database"}, "ground_state": {"method": "r²SCAN", "program": "dft", "energy_above_hull_meV_per_atom": 0, "band_gap_eV": 1.79, "band_gap_with_spin_orbit_eV": 1.64, "magnetic_order": "antiferromagnetic"}, "notes_on_the_results": {"notes": ["HSE06 with spin–orbit coupling isn't set up here for magnets. The change that the coupling makes in r²SCAN would leave a gap of 2.64 eV, but what it does to this partly filled shell there needn't hold in HSE06."]}, "run_times": {"this_property": ["HSE06 single point with band energies, 2 runs (24 atoms, 24 k-points, bands at 3 k-points, spin-polarised): 3.2 to 3.9 min each on 16 vCPUs (AMD EPYC).", "PBEsol+U single point, 2 runs (24 atoms, 12 k-points, spin-polarised): 41 to 73 s each on 4 vCPUs (Intel Xeon).", "PBEsol+U search for the lowest filling of the orbitals (24 atoms, 12 k-points, spin-polarised, light settings): 46 s on 4 vCPUs (Intel Xeon).", "Together these used 2.1 vCPU-hours."]}}